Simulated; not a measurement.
{"formula": "CdIrCl6", "space_group": "C2", "property": "Mössbauer parameters", "of": {"nucleus": "193Ir"}, "method": {"name": "r²SCAN+rVV10", "program": "dft", "known_error": "These runs use the DFT code's usual PAW data, as the ground state did."}, "notes": ["The hyperfine field rests on the calculated magnetic order, leaves out its orbital and dipolar parts, which can be as large, and isn't given as a value. It has hardly been tested at this nucleus, and may be several times off.", "Spin–orbit coupling is left out, which can move the gradients at and beside Ir. In our tests it moved some heavy elements' by next to nothing, and Bi's in Bi₂Se₃ by over half.", "The gradients are those of the magnetic state, whose order, uneven filling of the orbitals or slight distortion can give a site a gradient or an asymmetry that the structure's symmetry forbids.", "The gradient at Ir depends on how its open d shell is filled, which spin–orbit coupling, left out here, can change. In our tests on four salts of Fe with nearly degenerate d orbitals, the splittings were mostly 1.6 to 3 times too large.", "The remaining notes are on the crystal's structure and ground state.", "Without a U, r²SCAN+rVV10 can turn an insulating oxide or halide with moments into a metal.", "The magnetic orders were compared without spin–orbit coupling, which is strong on Ir, and can change which is lowest.", "r²SCAN+rVV10 can give a metal moments that are too large, or that the real one lacks, and can choose the wrong order."], "caution": "The crystal's structure or ground state is in some doubt; see the notes after the results.", "values": {"sites": {"Ir": {"isomer_shift_mm_per_s": -1.11, "quadrupole_splitting_mm_per_s": 1.76, "Vzz_1e21_V_per_m2": 11.4, "asymmetry": 0.02, "Vzz_axis": "at 48° to its shortest bond (to Cl)", "contact_hyperfine_field_T": null}}}, "structure": {"cell": {"a": 6.331, "b": 11.017, "c": 5.978, "beta": 110.72}, "sites": [["Cd", "2a", 0, 0, 0], ["Ir", "2a", 0, 0.3306, 0], ["Cl", "4c", 0.2229, 0.3292, 0.7652], ["Cl", "4c", 0.2293, 0.1823, 0.2458], ["Cl", "4c", 0.2273, 0.4806, 0.2436]], "relaxed_in": "r²SCAN+rVV10", "starting_structure": "a guess, made by putting other elements into another crystal's structure, and relaxing or resizing it with learned potentials"}, "ground_state": {"method": "r²SCAN+rVV10", "program": "dft", "energy_above_hull_meV_per_atom": 0, "magnetic_order": "ferromagnetic", "kind_of_order_is_decided_in_this_method": false}, "notes_on_the_results": {"notes": ["The parameters are for atoms at rest. Velocities are for the γ ray of 73 keV. The splitting has the sign of eQVzz, for the ground level's tabulated quadrupole moment Q of +751 mb (Stone, IAEA, INDC(NDS)-0833, 2021).", "At Ir the calculation gives a contact hyperfine field of −17.2 T, counted as positive along the crystal's net spin moment.", "By Löwdin's projections in the DFT code, Ir's d orbitals hold 7.42 electrons, and dxy + dx²−y² − (dxz + dyz)/2 − dz² is +0.15, with z along the axis of Vzz. These counts move charge from anions to cations, so they compare only between sites with like neighbours, and to about 0.03 electron. A positive imbalance makes Vzz more positive, but uneven p orbitals, which aren't counted, often outweigh it.", "The isomer shift is against Ir metal, from the density at the nucleus by a straight line that is fitted to the measured shifts of 7 sites. So few sites make the known error itself unsure, and five of them are complex ions, which we calculated in salts of our own choice.", "The remaining notes are on the crystal's structure and ground state.", "The magnetic order is undecided, since the lowest states are too close to rank with confidence.", "We don't give the band gap with spin–orbit coupling, which is in doubt."]}, "run_times": {"this_property": ["r²SCAN+rVV10 single point with electric field gradients (8 atoms, 2,366 k-points, spin-polarised): 73 s on 16 vCPUs (AMD EPYC).", "r²SCAN+rVV10 single point with electric field gradients on a coarser k-mesh as a check (8 atoms, 972 k-points, spin-polarised): 86 s on 16 vCPUs (Intel Xeon).", "r²SCAN+rVV10 single point (8 atoms, 640 k-points, spin-polarised): 72 s on 16 vCPUs (AMD EPYC).", "Together these used 62 vCPU-minutes."]}}